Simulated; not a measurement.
{"formula": "LiBaRh2As2", "space_group": "P-3m1", "property": "Bader charges", "method": {"name": "r²SCAN, with Bader's analysis of the density", "program": "our DFT code", "known_error": "In our tests on over 100 crystals, our DFT code's and VASP's mean charges of an element differed by 0.01 e in the median, and by about 0.3 e at most, in perchlorates, where our DFT code's match a calculation with all the electrons."}, "notes": ["A Bader charge is not an oxidation state: in a salt it's usually smaller, and in an alloy it also counts how the atoms share the space.", "Our own script averages the atoms' charges, and gives any maximum of the density on a bond between two like atoms of a non-metal or metalloid to those atoms.", "Electrons between the atoms, as in an electride, count as an atom's unless the density has a maximum there."], "values": {"mean_charges_e": {"Li": 0.85, "Ba": 1.24, "Rh": -0.54, "As": -0.51}, "mean_basin_volumes_Å3": {"Li": 3.1, "Ba": 27.2, "Rh": 20.9, "As": 22.5}}, "structure": {"cell": {"a": 4.236, "c": 7.529}, "sites": [["Li", "1a", 0, 0, 0], ["Ba", "1b", 0, 0, 0.5], ["Rh", "2d", "1/3", "2/3", 0.1212], ["As", "2d", "1/3", "2/3", 0.7994]], "relaxed_in": "r²SCAN", "starting_structure": "a calculated one from the Alexandria database"}, "ground_state": {"method": "r²SCAN", "program": "our DFT code", "energy_above_hull_meV_per_atom": 1, "magnetic_order": "none"}, "run_times": {"this_property": ["Our DFT code, r²SCAN single point with Bader charges (6 atoms, 972 k-points): 27 s on 4 vCPUs (Intel Xeon)."]}}